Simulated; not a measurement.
{"formula": "Cu2ZnGeS4", "space_group": "I-42m", "property": "point defect", "of": {"defect": "interstitial H"}, "method": {"name": "HSE06 supercell at one k-point, with the atoms held where r²SCAN left them after a search in PBEsol, and corrected for its size", "program": "VASP 6.6.1, with our DFT code for the band gap and the permittivities, and pydefect 0.10.1 for the correction", "known_error": "Hydrogen's levels were 0.09 eV from measured ones on average in eight semiconductors."}, "notes": ["Charges from +1 to −1 were calculated, in a supercell of 48 atoms whose images lie 9.9 Å apart. There, at one mean-value k-point, away from Γ, VASP relaxed eleven defect structures with PBEsol, and then, with r²SCAN, the best at each charge that the defect held. A relaxation stops, often at its first step in the second functional, once it is predicted to gain under 4 meV more in the first or 8 meV in the second, and that gain is counted. One that runs out of steps may have up to 50 meV left. The size correction (after Kumagai and Oba) uses a static permittivity of 10.0 to 10.7 by axis.", "Only its likeliest places were calculated, so a lower one may have been missed. Only the nearest neighbours are listed, so longer bonds may be left out.", "The remaining notes are on the crystal's structure and ground state.", "r²SCAN puts Cu's and Ag's filled d levels too high, so such a compound's gap is typically 0.6 to 1.1 eV too narrow, and can close."], "caution": "Some of these results are doubtful; see the notes after them.", "structure": {"cell": {"a": 5.28, "c": 10.626}, "sites": [["Cu", "4d", 0, 0.5, 0.25], ["Zn", "2a", 0, 0, 0], ["Ge", "2b", 0, 0, 0.5], ["S", "8i", 0.2422, 0.2422, 0.373]], "relaxed_in": "r²SCAN", "starting_structure": "a calculated one from the Materials Project"}, "values": {"host_band_gap_eV": 1.64}, "ground_state": {"method": "r²SCAN", "program": "our DFT code", "energy_above_hull_meV_per_atom": 0, "magnetic_order": "none"}, "notes_on_the_results": {"notes": ["VASP then ran HSE06 on three of the defect's structures and on the perfect cell, with the atoms held. Those are the states that were stable in r²SCAN or might become so, and the hybrid hasn't tested any other charge. The valence-band top is the perfect cell's highest level, moved by r²SCAN's step from its k-point to the true top, and the gap of 1.6 eV is HSE06's by our DFT code.", "As the Fermi level rises through the gap, the defect's charge seems to go from +1 to −1. (+1/−1) isn't settled: at a charge of 0, the search for a trapped electron found only one that has at most a quarter of its orbital on any one atom, and whose depth this method can't give. Whatever that state's energy, the charges +1 and −1 cross 1.14 eV above the valence-band top and 0.50 eV below the conduction-band bottom, so the donor level is at least that deep. The charge of −1 may not be stable at all, since the state at a charge of 0 may lie lower.", "Counting from the valence-band top, the study from r²SCAN's energies, in the same gap, has (+1/−1) at 1.08 eV.", "At a charge of +1, it has 1 S at 1.39 Å, and one Cu atom has moved 0.7 Å away from it. At a charge of −1, it has 1 Ge at 1.59 Å.", "These further numbers aren't settled. By HSE06's own states, at +1, 0 and −1, (+1/0) lies 0.33 eV inside the conduction band.", "Another form of this crystal is 5 meV per atom lower, so this one may be unstable to a distortion that this supercell can't hold."]}, "run_times": {"this_property": ["Our DFT code, r²SCAN single point (8 atoms, 75 k-points): 4 s on 4 vCPUs (AMD EPYC).", "Our DFT code, HSE06 single point with band energies (8 atoms, 5×5×5 k-mesh, bands at 1 k-point): 28 s on 16 vCPUs (AMD EPYC).", "Our DFT code, r²SCAN single point with band energies (8 atoms, 147 k-points, bands at 4 k-points): 6 s on 4 vCPUs (AMD EPYC).", "Our DFT code, r²SCAN DFPT Γ-point phonons, permittivity and Born charges with their ground state (8 atoms, 245 k-points, 2,400-point non-uniform k-mesh for the field's response in a reduced basis): 9.8 min on 16 vCPUs (AMD EPYC).", "pydefect, finite-size charge corrections, 17 runs: 2 to 4 s each on 4 vCPUs, summing to 48 s.", "Its runs, timed or not, include those on the perfect crystal, and the semilocal search for the defect's structures."]}}